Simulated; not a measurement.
{"subject": "Segregation of Ta in place of Al to the (101)[010] symmetric tilt boundary of CuAl2 (θ phase)", "series": ["Guests in place of Al at the (101)[010] symmetric tilt boundary of CuAl2 (θ phase), in which the guest changes", "Ta in place of Al at the grain boundaries of CuAl2 (θ phase), in which the boundary changes"], "method": "Plane-wave PAW r²SCAN, at a cutoff of 450 eV, with no spin–orbit coupling, zero-point energy or entropy. The periodic cell has 168 sites and one guest for every 0.92 nm² of the boundary, 9.8 Å from its images. Its size is fixed, and its second boundary, whose atoms are held, is 13.3 Å away. The learned potential PET-MAD proposed forms at the boundary from 42 starts. r²SCAN relaxed 9 of those forms, mostly the likeliest to be lowest. The perfect crystal, in a cell of 96 sites, was searched likewise. Throughout, the perfect crystal included, the guest replaces one Al atom. It may prefer another sort of site, which isn't compared here. A guest beside a vacancy wasn't tried, and a large one may lie lower there. Relaxations ran to 0.015 eV/Å, looser than the program's default, on 4 k-points with a Gaussian smearing of 0.25 eV. Each energy is a single point on 23 k-points, at a smearing of 0.15 eV, with a search for lower electronic states, extrapolated to no smearing. In those the program solves a few k-points and interpolates to the rest, which isn't its default, and the search's trials take a coarser mesh. The other cells' meshes are about as dense. The other methods are such single points on r²SCAN's lowest structures, scaled to their own volume of CuAl2: PBEsol (360 eV, lengths × 1.0011) and RPBE (360 eV, lengths × 1.0199). Neighbours are an element's atoms up to 1.25 times as far as its nearest. A Bader charge is left out where the program warned that the basins are ill-defined. A segregation energy is a form's energy less that of the guest's lowest form in the perfect crystal, so a negative one means that the boundary binds it. Whether the guest would dissolve or precipitate isn't tested.", "known_errors": "In our tests on 6 cases in conducting compounds, twice the area moved the lowest segregation energy by 0.03 eV on average (3% of the mean size, and at most 0.05 eV), and the change in the work of separation by 0.02 eV on average (2% of the mean size, and at most 0.03 eV). Harder searches on other potentials found a form over 0.05 eV lower, in the bulk or at the boundary, in 1 of 20 random cases, and on the faces in 1 of 20. The wider cells were of NiAl, RuAl and TiN, the searches were in those, ZrN and TaN, and neither had a silicide or an antisite.", "lab_check": "Too few measurements could be compared to pass or fail our segregation energies in conducting compounds. Against the only one, a loosely measured free energy in NiAl, r²SCAN bound the guest too strongly, by 438% of the measured size.", "clean_boundary": {"method": "r²SCAN", "crystal": "θ phase", "disorientation_deg": 77.37, "energy_J_m2": 0.232, "excess_volume_A": 0.16, "work_of_separation_J_m2": 2.21, "roomiest_hole_radius_A": 1.97, "roomiest_hole_radius_in_the_bulk_A": 1.85, "repeat_in_coincidence_cells": 1, "found_by": "A search of 2,770 trials on interatomic potentials, ranked by the learned PET-MAD, varied the grains' slide, the boundary's number of atoms and its repeat, at the crystal's composition. r²SCAN relaxed the lowest candidates, and this is the lowest of those that ended soundly, or the simplest that ties with it. Another form lies within 3% of its energy."}, "in_the_perfect_crystal": [{"form": "in place of Al", "r²SCAN": {"site_without_the_guest": {"neighbours": "4 Cu at a mean 2.56 Å and 11 Al at a mean 3.04 Å", "Voronoi_volume_A3": 15.6}, "guest_to_neighbours_A": {"Al": [2.66, 2.91, 2.92, 2.93, 2.93, 2.94, 2.95, 3.08, 3.08], "Cu": [2.7, 2.7, 2.71, 2.71]}, "guest_Voronoi_volume_A3": 16.0, "largest_move_of_the_host_A": 0.21, "guest_Bader_charge_e": 0.13}}], "at_the_boundary": [{"form": "in place of Al, 1.6 Å from the plane", "such_places_per_nm2": 8.67, "r²SCAN": {"site_without_the_guest": {"neighbours": "4 Cu at a mean 2.58 Å and 11 Al at a mean 3.07 Å", "Voronoi_volume_A3": 16.3}, "guest_off_that_site_A": 0.57, "guest_to_neighbours_A": {"Al": [2.72, 2.81, 2.83, 2.86, 2.88, 2.98, 2.98, 2.99, 3.13], "Cu": [2.78, 2.86, 2.86, 2.88]}, "guest_Voronoi_volume_A3": 16.9, "largest_move_of_the_host_A": 0.38, "guest_Bader_charge_e": 0.17, "segregation_energy_eV": -0.14}}, {"form": "in place of Al, 2.4 Å from the plane", "such_places_per_nm2": 8.67, "r²SCAN": {"site_without_the_guest": {"neighbours": "4 Cu at a mean 2.59 Å and 9 Al at a mean 2.98 Å", "Voronoi_volume_A3": 15.8}, "guest_to_neighbours_A": {"Cu": [2.65, 2.69, 2.74, 2.77], "Al": [2.67, 2.7, 2.87, 2.93, 2.95, 2.97, 3.1, 3.1, 3.16, 3.26]}, "guest_Voronoi_volume_A3": 16.0, "largest_move_of_the_host_A": 0.21, "guest_Bader_charge_e": 0.0, "segregation_energy_eV": -0.06}}, {"form": "in place of Al, on the plane (the roomiest site)", "such_places_per_nm2": 4.34, "r²SCAN": {"site_without_the_guest": {"neighbours": "4 Cu at a mean 2.61 Å and 13 Al at a mean 3.23 Å", "Voronoi_volume_A3": 17.3}, "guest_to_neighbours_A": {"Cu": [2.6, 2.67, 2.81, 2.86], "Al": [2.83, 2.86, 2.9, 2.93, 2.94, 2.97, 3.06, 3.28, 3.36, 3.37, 3.42, 3.5, 3.5]}, "guest_Voronoi_volume_A3": 17.0, "largest_move_of_the_host_A": 0.21, "segregation_energy_eV": 0.18}}, {"form": "in place of Al, 3.5 Å from the plane", "such_places_per_nm2": 8.67, "r²SCAN": {"site_without_the_guest": {"neighbours": "4 Cu at a mean 2.54 Å and 10 Al at a mean 3.04 Å", "Voronoi_volume_A3": 15.7}, "guest_to_neighbours_A": {"Cu": [2.64, 2.66, 2.67, 2.67], "Al": [2.67, 2.82, 2.85, 2.95, 2.95, 3.01, 3.11, 3.15, 3.17, 3.18, 3.27]}, "guest_Voronoi_volume_A3": 15.8, "largest_move_of_the_host_A": 0.25, "guest_Bader_charge_e": 0.04, "segregation_energy_eV": 0.23}}, {"form": "in place of Al, on the plane (the tightest site)", "such_places_per_nm2": 4.34, "r²SCAN": {"site_without_the_guest": {"neighbours": "4 Cu at a mean 2.48 Å and 9 Al at a mean 2.94 Å", "Voronoi_volume_A3": 14.5}, "guest_to_neighbours_A": {"Cu": [2.55, 2.55, 2.61, 2.72], "Al": [2.71, 2.72, 2.91, 2.91, 2.91, 2.95, 2.95, 3.04, 3.07]}, "guest_Voronoi_volume_A3": 15.1, "largest_move_of_the_host_A": 0.23, "guest_Bader_charge_e": -0.02, "segregation_energy_eV": 0.67}}], "lowest_form": {"segregation_energy_eV": {"r²SCAN": -0.14, "PBEsol": -0.09, "RPBE": -0.13}, "agreement": "The methods agree on the sign. In r²SCAN, PBEsol and RPBE the boundary binds the guest. They span 0.05 eV, or 36% of the largest."}, "cohesion": {"method": "The cell is parted at the weakest cut that was found for the clean boundary (others may be as weak) by 13 Å of vacuum, with a dipole correction, and relaxed. The change in the work of separation is the guest's energy on the faces less that in its lowest form at the boundary (Rice and Wang's measure), so a positive one strengthens it and a negative one embrittles it. This is ideal brittle parting, with no plasticity, and it matters only as far as the guest gathers there. r²SCAN relaxed 3 of the potential's forms on the faces.", "lab_check": "Too few measurements could be compared to pass or fail our changes to cohesion in conducting compounds. r²SCAN had the right sign for 0 of 2 guests that mechanical tests find to strengthen NiAl's boundaries, or for 2 of 2 with the guest left where the cut finds it. No other compound was checked.", "with_the_guest_in_its_lowest_form_on_or_just_under_either_face": {"form": "in place of Al, 2.6 Å beneath the outermost plane of a face that ends in Al and Cu", "r²SCAN": {"site_without_the_guest": {"neighbours": "4 Cu at a mean 2.54 Å and 11 Al at a mean 3.03 Å", "Voronoi_volume_A3": 15.4}, "guest_to_neighbours_A": {"Cu": [2.64, 2.65, 2.66, 2.67], "Al": [2.7, 2.83, 2.85, 2.95, 2.96, 3.05, 3.06, 3.09, 3.1, 3.18, 3.2]}, "guest_Voronoi_volume_A3": 15.8, "largest_move_of_the_host_A": 0.16, "guest_Bader_charge_e": 0.14, "change_in_work_function_eV": 0.08, "segregation_energy_eV": 0.17}, "change_in_work_of_separation_eV_per_guest": {"r²SCAN": 0.31, "PBEsol": 0.23, "RPBE": 0.27}, "at_this_coverage": {"r²SCAN": {"J_m2": 0.05, "percent_of_the_clean_work": 2.4}}, "agreement": "The methods agree on the sign. In r²SCAN, PBEsol and RPBE it raises the work of separation of the boundary. They span 0.08 eV, or 26% of the largest."}, "with_the_guest_left_where_that_cut_finds_it": "That cut misses the guest, which stays 1.6 Å under a face."}, "structure": {"about": "The lowest form at the boundary, relaxed in r²SCAN, in Å, from the guest outwards. The boundary is normal to z.", "cell": [[9.002, -3.842, 0.0], [6.001, 7.685, 0.0], [0.0, 0.0, 26.559]], "atoms": "Ta 0.00 0.00 0.00; Al -1.61 -1.29 1.77; Cu -0.51 1.24 -2.43; Al -1.52 1.88 1.44; Al -1.42 -1.14 -2.16; Al 0.44 -2.65 -0.98; Cu -0.50 2.76 -0.57; Cu 2.45 0.36 1.42; Cu 2.58 -1.17 -0.51; Al 1.46 -2.02 1.43; Al 0.43 0.32 2.93; Al -2.55 1.20 -0.96; Al 1.46 -0.31 -2.59; Al 1.34 2.55 1.22; Cu -3.32 -1.13 -0.49; Al 3.36 1.15 -0.91; Al 1.53 2.68 -2.06; Cu -0.56 -3.49 1.43; Cu -3.51 0.40 1.46; Cu -0.46 -0.29 -4.32; Cu -0.46 2.75 3.40; Cu 2.56 -2.67 -2.40; Cu 2.55 -1.17 3.40; Al -2.63 -3.64 -0.12; Cu -0.51 4.28 1.43; Al 0.43 -2.72 3.80; Al -2.60 1.19 3.80; Al -1.45 3.57 -2.79; Al 0.51 -2.64 -3.96; Al 4.46 -1.19 1.44; Al -2.52 1.21 -3.97; Al -2.54 4.19 -0.16; Cu -3.46 -2.66 -2.37; Cu -3.50 -1.14 3.42; Al 4.54 1.71 1.43; Al 0.46 2.05 -4.63; Al 4.55 -1.14 -2.07; Al -4.50 -2.03 1.43; Al -1.43 -4.14 -2.76; Al -4.41 -0.33 -2.73; Al 3.39 1.15 3.79; Al -1.45 -1.18 4.90; Al 3.41 1.16 -3.91; Cu -0.49 1.16 5.20; Al -2.63 -3.63 2.99; Al 1.44 -5.00 1.47; Al -5.49 0.33 -0.14; Al -2.53 -1.81 -4.63; Al 1.56 -4.99 -2.09; Al -2.54 4.16 3.01; Al 1.54 -0.33 5.58; Al 1.53 2.68 4.94; Al 1.57 -0.31 -5.82; Al 3.48 -1.80 -4.61; Cu 2.52 3.53 -4.27; Cu 5.48 1.20 -2.39; Cu 5.55 2.73 -0.53; Al -5.57 -2.64 -0.95; Al -5.58 0.30 3.03; Cu 2.51 -2.68 5.27; Cu -0.48 -1.81 -6.17; Cu 2.53 -4.15 -4.29; Al -1.44 0.54 -6.51; Al -1.46 3.52 5.61; Al 4.54 -1.17 4.94; Cu -3.49 -2.68 5.25; Cu 2.51 2.03 -6.15; Al -1.45 3.55 -5.82; Cu 5.49 -0.28 -4.28; Cu 5.51 2.68 3.40; Cu -0.50 -0.33 7.10; Al -1.46 -4.17 5.60; Al -4.45 -0.33 5.63; Al 1.53 -5.01 4.93; Al -5.59 -2.65 3.80; Al -5.51 -2.64 -3.95; Al -1.44 -4.15 -5.82; Al 0.46 -2.67 6.79; Al -4.43 -0.31 -5.82; Al -2.53 1.18 6.79; Cu -3.49 2.04 -6.16; Al 1.57 -3.29 -6.50; Cu 5.50 1.16 5.26; Al 3.44 1.17 6.79; Al 0.45 2.01 7.45; Al 4.55 0.55 -6.49; Al 0.47 2.04 -7.69; Al 1.56 4.38 -6.49; Al -2.55 -1.82 7.46; Al 6.48 2.05 -4.62; Al -2.54 -1.81 -7.69; Cu 2.50 3.52 7.13; Al 0.48 -0.97 -8.36; Al 3.46 -1.83 7.48; Cu 2.51 0.54 -8.05; Al 3.47 -1.80 -7.69; Cu 2.50 -4.17 7.14; Cu -0.49 -3.30 -8.05; Cu -3.49 0.54 -8.05; Al 1.54 -0.32 8.66; Cu 5.49 -0.32 7.13; Cu -6.48 -1.80 -6.16; Al -5.54 -2.68 6.80; Cu -0.49 4.39 -8.05; Cu -0.50 -1.82 8.99; Al -2.53 2.88 -8.35; Al -1.45 0.53 9.32; Al -1.45 3.51 8.66; Al 3.47 2.87 -8.35; Cu 2.50 2.02 9.00; Al -1.39 0.54 -9.50; Al -1.46 -4.16 8.66; Al -4.45 -0.32 8.66; Cu -3.50 2.02 9.01; Al 1.55 -3.31 9.34; Al -5.53 -0.96 -8.36; Al 6.46 2.02 7.47; Al 1.60 -3.30 -9.50; Al 6.47 2.04 -7.69; Cu 2.47 -1.00 -9.91; Cu -0.53 2.85 -9.91; Al 4.55 0.53 9.34; Al 1.55 4.37 9.34; Al 1.57 1.40 -10.29; Al 4.61 0.54 -9.49; Cu -3.53 -1.00 -9.91; Al 1.61 4.38 -9.49; Al -1.43 -2.44 -10.29; Al 0.46 2.02 10.52; Al -2.54 -1.81 10.52; Cu -0.53 -4.84 -9.91; Cu 2.50 0.53 10.88; Al 3.46 -1.82 10.53; Al 0.46 -0.97 11.19; Cu -6.50 -1.83 9.01; Al -4.43 1.40 -10.29; Cu -0.50 -3.31 10.88; Cu -3.50 0.53 10.89; Al -1.43 5.24 -10.29; Cu -0.50 4.37 10.89; Al -2.54 2.87 11.20; Al 0.58 -0.95 -11.86; Cu -0.46 1.30 -11.86; Al 3.46 2.86 11.20; Al -2.49 -0.08 -11.86; Al 3.51 -0.08 -11.86; Cu 2.55 -2.54 -11.86; Al -1.40 0.53 12.33; Al -2.42 2.89 -11.86; Al 0.51 3.76 -11.86; Al 0.51 -3.93 -11.86; Al 6.46 2.03 10.53; Al -5.54 -0.97 11.20; Cu -3.46 -2.54 -11.86; Al 3.58 2.89 -11.86; Al 1.60 -3.31 12.33; Cu 2.47 -1.00 12.74; Cu -0.53 2.85 12.74; Al -5.42 -0.95 -11.86; Cu 5.55 1.30 -11.86; Al 4.60 0.53 12.33; Al 1.61 4.37 12.34; Cu -3.53 -1.00 12.74; Al 1.57 1.40 13.13; Al -1.43 -2.44 13.13; Cu -0.53 -4.84 12.74; Al -4.43 1.40 13.13; Al -1.43 5.24 13.13"}, "run_times": ["relaxations with the learned potential PET-MAD, which propose the guest's sites, 3 runs (96 to 168 atoms): 32 to 334 s each on 16 vCPUs (AMD EPYC, Intel Xeon).", "r²SCAN relaxation, 14 runs (96 to 168 atoms): 84 to 746 s each on 8 vCPUs (AMD EPYC, Intel Xeon).", "r²SCAN single point, with a search for lower electronic states, in the DFT code (96 atoms): 375 s on 8 vCPUs (AMD EPYC).", "r²SCAN single point, with a search for lower electronic states, in the DFT code (96 atoms): 24 s on one H100.", "PBEsol stresses of the perfect crystal, for its lattice, in the DFT code (6 atoms): 51 s on 16 vCPUs (AMD EPYC).", "PBEsol single point, with a search for lower electronic states, in the DFT code, 2 runs (96 atoms): 158 to 194 s each on 8 vCPUs (AMD EPYC).", "RPBE stresses of the perfect crystal, for its lattice, in the DFT code (6 atoms): 49 s on 16 vCPUs (AMD EPYC).", "RPBE single point, with a search for lower electronic states, in the DFT code, 2 runs (96 atoms): 138 to 176 s each on 8 vCPUs (AMD EPYC).", "r²SCAN relaxation, in which at least one calculation stopped for want of memory, 3 runs: 515 to 574 s each on 8 vCPUs (AMD EPYC).", "r²SCAN relaxation (168 atoms): 17 s on one H200.", "r²SCAN relaxation (168 atoms): 14 s on one H100.", "r²SCAN relaxation, 4 runs (168 atoms): 300 to 890 s each on 16 vCPUs (AMD EPYC).", "r²SCAN single point, with a search for lower electronic states, in the DFT code, 9 runs (168 atoms): 26 to 45 s each on one H200.", "PBEsol single point, with a search for lower electronic states, in the DFT code (168 atoms): 24 s on one H100.", "PBEsol single point, with a search for lower electronic states, in the DFT code, 4 runs (168 atoms): 16 to 24 s each on one H200.", "RPBE single point, with a search for lower electronic states, in the DFT code, 5 runs (168 atoms): 18 to 35 s each on one H200."]}